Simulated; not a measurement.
{"formula": "Li8IrO6", "space_group": "R-3", "property": "magnetic ordering temperature, exchange couplings and magnons", "method": {"name": "r²SCAN fit to collinear orders' energies, with a classical Monte Carlo", "program": "The DFT code and UppASD 6.0.2", "known_error": "On insulators in our tests, it came within a quarter of the measured ordering temperature for 8 of 17, and was mostly too high."}, "notes": ["These values belong to the calculated collinear order, which may well not be the real one, and another order would have others.", "The couplings are from the energies of collinear orders, with the relaxed crystal held. 6 runs were made, in cells of up to 30 atoms. The k-meshes have 72 to 98 points.", "They are fitted to E = −Σ J e·e over pairs of unit vectors, so a positive J favours parallel spins. There are 3 couplings, out to 8.0 Å, which take in those of longer bonds. They have as many terms as there are energies, so nothing tests the fit.", "The model leaves out anisotropy, which can hold a collinear order against a small gain.", "The Curie–Weiss temperature is much rougher than an ordering temperature, and can have the wrong sign where couplings compete.", "A coupling's neighbours are the number of such pairs that an atom of its first site has, on average.", "With the same couplings, quantum spins S would have mean-field and Curie–Weiss temperatures (S + 1)/S times as large as these classical ones.", "The values leave out spin–orbit coupling.", "The remaining notes are on the crystal's structure and ground state.", "The ground state's two gaps alone don't show whether spin–orbit coupling has inverted the bands.", "The magnetic orders were compared without spin–orbit coupling, which is strong on Ir, and can change which is lowest.", "r²SCAN can choose the wrong magnetic order, or give one to a crystal that really has none."], "caution": "Some of these results are doubtful; see the notes after them.", "structure": {"cell": {"a": 5.387, "c": 14.914}, "sites": [["Li", "6c", 0, 0, 0.3415], ["Li", "18f", 0.0159, 0.3676, 0.8827], ["Ir", "3a", 0, 0, 0], ["O", "18f", 0.0106, 0.3158, 0.0801]], "relaxed_in": "r²SCAN", "starting_structure": "a calculated one from the Materials Project"}, "values": {"neel_temperature_K": null, "mean_field_temperature_K": null, "curie_weiss_temperature_K": -7.3, "model_keeps_the_order": false, "magnon_bandwidth_meV": null, "mean_spins_with_what_they_induce_μB": {"Ir": 1.0}, "chief_couplings": [{"pair": "Ir–Ir", "distance_Å": 5.39, "neighbours": 6, "spins": "67% opposed", "J_meV": -0.19}, {"pair": "Ir–Ir", "distance_Å": 5.86, "neighbours": 6, "spins": "33% opposed", "J_meV": -0.07}, {"pair": "Ir–Ir", "distance_Å": 7.96, "neighbours": 6, "spins": "opposed", "J_meV": -0.05}]}, "ground_state": {"method": "r²SCAN", "program": "dft", "energy_above_hull_meV_per_atom": 13, "magnetic_order": "antiferromagnetic"}, "notes_on_the_results": {"notes": ["All of one atom's couplings add up to: Ir +0.57 meV. In such a sum each counts as positive where it favours this order. In the model, parallel spins lie 1.2 meV per spin above this order, with the structure held.", "Cooled in UppASD, the model ends in a spiral or canted state, 0.01 meV per spin below this order. That gain is 3.9% of the cooled state's energy. In that state the Ir–Ir pairs at 5.39 Å that are parallel in this order have a mean cosine of 0.00, and the Ir–Ir pairs at 5.39 Å that are opposed in this order have a mean cosine of −0.71.", "In a classical Monte Carlo (UppASD) the cooled state orders at 0.76 K, against 2.3 K in mean field. Since that state isn't the collinear order that was calculated, neither of its temperatures is given as a value.", "The remaining notes are on the crystal's structure and ground state.", "Without a U, the gap in r²SCAN of a compound with moments on an open d shell can be several times too narrow.", "Spin–orbit coupling takes the ground state's largest spin moment from 0.50 to 0.17 μB."]}, "run_times": {"this_property": ["r²SCAN single point, 6 runs (30 atoms, spin-polarised): from 8 s (98 k-points) to 17 s (80 k-points) on 16 vCPUs (AMD EPYC), summing to 77 s.", "UppASD, classical Heisenberg Monte Carlo temperature scan with the model's ground state (2 spins and 18 couplings per cell, supercells of some thousands of spins): 23 s on 16 vCPUs (Intel Xeon).", "Together these used 27 vCPU-minutes."]}}